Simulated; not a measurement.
{"formula": "ZnGa2SeS3", "space_group": "P1", "property": "lattice thermal conductivity", "of": {"temperature_K": 600}, "method": {"name": "the phonons' Boltzmann equation with three-phonon, four-phonon and isotope scattering, and wave-like tunnelling between branches, on forces from r²SCAN", "program": "The DFT code, phono3py 4.13 and FourPhonon 1.3, with our own scripts for the force constants", "known_error": "In our test of r²SCAN near 300 K on 44 crystals that are bonded in three dimensions, it lay typically 13% above single crystals' measured values and 50% above polycrystals', and one in ten was off by a factor of 2."}, "notes": ["Se and S are ordered here on sites with like surroundings, over which a real sample may mix them at random. The conductivity is the ordered model's. Scattering by disorder is left out, so the disordered alloy's may be several times lower, above all where it mixes unlike masses.", "The conductivity is a mean over directions, for the perfect lattice as it is at 0 K, whether or not that survives to this temperature.", "The force constants were fitted to the forces in 296 randomly displaced supercells, with Born charges found by perturbation theory with r²SCAN.", "The strongest bonds set the cubic forces' share, which says little of a loosely held atom.", "The carriers' medians are weighted by the heat that each mode carries, and that of the free path needn't be the product of the other two. These medians follow whichever modes still carry the heat, so more scattering can raise them.", "Branches are counted from the lowest at each wavevector.", "The phonons' mesh has 1,859 wavevectors, and a listed mode's share of the heat is that of all its equivalent wavevectors together. The modes nearest Γ also stand for the longer waves that the mesh misses, so their shares, and those of the lowest frequencies, depend on the mesh.", "Tunnelling between branches is in the conductivity, and is left out of the shares of the heat and of the medians.", "An element's sites are numbered in the order in which the structure lists them.", "Wavevectors q are in the reciprocal axes of the conventional cell.", "The remaining notes are on the crystal's structure and ground state.", "The gap in r²SCAN is typically 20 to 30% too narrow, by our tests."], "structure": {"cell": {"a": 5.367, "b": 5.395, "c": 6.439, "alpha": 113.85, "beta": 113.92, "gamma": 90.7}, "sites": [["Zn", "1a", 0, 0, 0], ["Ga", "1a", 0.5099, 0.4934, 0.0032], ["Ga", "1a", 0.7643, 0.2554, 0.5097], ["Se", "1a", 0.3805, 0.8648, 0.2775], ["S", "1a", 0.1361, 0.1239, 0.7465], ["S", "1a", 0.6237, 0.6164, 0.7463], ["S", "1a", 0.8846, 0.3821, 0.2589]], "relaxed_in": "r²SCAN", "starting_structure": "a calculated one from the Open Quantum Materials Database"}, "values": {"conductivity_W_per_m_K": 5.6, "conductivity_by_axis_W_per_m_K": {"a": 4.9, "b": 5.0, "c": 6.1}, "principal_conductivities_W_per_m_K": [4.8, 5.1, 6.8], "isotopically_pure_conductivity_W_per_m_K": 5.6, "conductivity_in_100_nm_grains_W_per_m_K": 3.2, "conductivity_by_axis_within_one_100_nm_grain_W_per_m_K": {"a": 2.8, "b": 2.9, "c": 3.5}, "frequency_below_which_heat_is_carried_in_100_nm_grains_cm-1": {"50%": 55, "90%": 89}, "percent_of_heat_by_the_lowest_three_branches_in_100_nm_grains": 89, "lattice_thermal_diffusivity_mm2_per_s": 3.0, "isochoric_heat_capacity_MJ_per_m3_K": 1.85, "heat_carriers": {"median_free_path_nm": 67, "median_speed_km_per_s": 2.7, "median_lifetime_ps": 24, "percent_of_heat_capacity_that_carries_half_the_heat": 0.87}, "frequency_below_which_heat_is_carried_cm-1": {"50%": 47, "90%": 77}, "percent_of_heat_by_frequency_cm-1": {"0 to 20": 11, "20 to 30": 16, "30 to 40": 14, "40 to 50": 17, "50 to 60": 14, "60 to 70": 13, "70 to 80": 6, "80 to 90": 3, "90 to 100": 1, "over 100": 4}, "percent_of_heat_by_branch": {"1": 37, "2": 29, "3": 28, "4": 1, "5": 1, "6": 1, "7 to 21": 3}, "modes_that_carry_the_most_heat": [{"branch": 3, "at": "q = (0, 1/13, 0)", "equivalent_wavevectors": 2, "frequency_cm-1": 24, "speed_km_per_s": 4.5, "lifetime_ps": 91, "percent_of_heat": 1.8}, {"branch": 3, "at": "q = (1/13, 0, 0)", "equivalent_wavevectors": 2, "frequency_cm-1": 24, "speed_km_per_s": 4.5, "lifetime_ps": 86, "percent_of_heat": 1.7}, {"branch": 1, "at": "q = (0, 1/13, 0)", "equivalent_wavevectors": 2, "frequency_cm-1": 12, "speed_km_per_s": 3.2, "lifetime_ps": 160, "percent_of_heat": 1.6}, {"branch": 1, "at": "q = (1/13, 0, 0)", "equivalent_wavevectors": 2, "frequency_cm-1": 13, "speed_km_per_s": 3.0, "lifetime_ps": 170, "percent_of_heat": 1.5}, {"branch": 3, "at": "q = (0, 0, 1/11)", "equivalent_wavevectors": 2, "frequency_cm-1": 25, "speed_km_per_s": 4.3, "lifetime_ps": 78, "percent_of_heat": 1.4}, {"branch": 3, "at": "q = (1/13, 0, −1/11)", "equivalent_wavevectors": 2, "frequency_cm-1": 28, "speed_km_per_s": 4.7, "lifetime_ps": 46, "percent_of_heat": 1.0}, {"branch": 1, "at": "q = (0, 1/13, −1/11)", "equivalent_wavevectors": 2, "frequency_cm-1": 13, "speed_km_per_s": 2.3, "lifetime_ps": 180, "percent_of_heat": 1.0}, {"branch": 3, "at": "q = (0, 1/13, −1/11)", "equivalent_wavevectors": 2, "frequency_cm-1": 29, "speed_km_per_s": 4.9, "lifetime_ps": 42, "percent_of_heat": 1.0}], "heat_capacity_weighted_anharmonic_linewidth_percent_of_frequency": 2.4, "cubic_forces_at_classical_thermal_displacements_percent_of_harmonic": 25, "four_phonon_percent_of_heat_carrying_phonons_scattering": 13, "tunnelling_percent_of_conductivity": 2}, "ground_state": {"method": "r²SCAN", "program": "dft", "energy_above_hull_meV_per_atom": 4, "magnetic_order": "none"}, "notes_on_the_results": {"notes": ["The direction of the lowest principal value lies 38° from a.", "The conductivity would be 15% higher without four-phonon scattering, and unchanged in the relaxation-time approximation.", "Our own correction for the longest sound waves, which phono3py's mesh samples poorly, gives 11% of the conductivity.", "The grains' walls are taken to scatter every phonon. The conductivity in grains includes 0.12 W/(m K) of tunnelling, which was calculated again with the walls' scattering added to the modes' widths. The values by axis within one grain include tunnelling.", "By the fitted force constants, the lowest optical mode at Γ is 97 cm⁻¹, with 34% of its kinetic energy on Zn, 30% on Se, 22% on Ga (13% on Ga2) and 15% on S; and the lowest mode of the waves that double the cell, at q = (0, 1/2, 1/2), is 56 cm⁻¹, with 40% of its kinetic energy on Ga (24% on Ga2 and 16% on Ga1), 26% on Se, 18% on S and 16% on Zn. A mode can be low because its atoms are heavy, so these shares needn't show which atom is held most loosely.", "A separate calculation of its harmonic spectrum, by frozen waves, found no imaginary mode at its own wavevectors."]}, "run_times": {"this_property": ["Drawing of randomly displaced supercells: 2 s on 4 vCPUs (AMD EPYC).", "r²SCAN single point, 68 runs: from 8 s (21 atoms, 32 k-points) to 18 s (35 atoms, 24 k-points) on 16 vCPUs (AMD EPYC), summing to 11 min.", "r²SCAN single point, 232 runs: from 11 s (21 atoms, 12 k-points) to 30 s (28 atoms, 12 k-points) on 4 vCPUs, summing to 80 min.", "r²SCAN DFPT permittivity and Born charges with their ground state (7 atoms, 100 k-points, further k-points of its own for the field's response): 35 s on 16 vCPUs (AMD EPYC).", "phono3py and FourPhonon, phonon Boltzmann transport with three-phonon scattering and randomly sampled four-phonon processes, after a fit of force constants to given forces (7 atoms, 1,859 three-phonon q-points): 14 min on 16 vCPUs (AMD EPYC).", "Together these used 12 vCPU-hours."]}}